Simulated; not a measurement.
{"formula": "CaYMgZn", "space_group": "P4mm", "property": "electric field gradients and quadrupole couplings", "method": {"name": "r²SCAN", "program": "dft", "known_error": "These runs use the DFT code's usual PAW data, as the ground state did."}, "notes": ["The gradients are for atoms at rest. Vzz is the tensor's principal value of largest size. A coupling is the size of eQVzz/h, for the isotope's tabulated quadrupole moment Q (Stone, IAEA, INDC(NDS)-0833, 2021).", "The gradients are those of the magnetic state, whose order, uneven filling of the orbitals or slight distortion can give a site a gradient or an asymmetry that the structure's symmetry forbids. Where it makes a site's atoms differ, the largest is given. An NQR line leaves out the hyperfine field of that order, which would split it."], "caution": "Some of these results are doubtful; see the notes after them.", "structure": {"cell": {"a": 3.685, "c": 7.752}, "sites": [["Ca", "1a", 0, 0, 0], ["Y", "1a", 0, 0, 0.4476], ["Mg", "1b", 0.5, 0.5, 0.7125], ["Zn", "1b", 0.5, 0.5, 0.2423]], "relaxed_in": "r²SCAN", "starting_structure": "a calculated one from the Alexandria database"}, "values": {"sites": {"Ca": {"Vzz_1e21_V_per_m2": -0.54, "asymmetry": 0.0, "isotope": "43Ca", "quadrupole_coupling_size_MHz": 0.53, "highest_NQR_line_MHz": 0.114}, "Y": {"Vzz_1e21_V_per_m2": 3.95, "asymmetry": 0.0}, "Mg": {"Vzz_1e21_V_per_m2": 0.09, "asymmetry": 0.0, "isotope": "25Mg", "quadrupole_coupling_size_MHz": 0.427, "highest_NQR_line_MHz": 0.128}, "Zn": {"Vzz_1e21_V_per_m2": 0.21, "asymmetry": 0.0, "Vzz_axis": "along c", "isotope": "67Zn", "quadrupole_coupling_size_MHz": 0.613, "highest_NQR_line_MHz": 0.184}}}, "ground_state": {"method": "r²SCAN", "program": "dft", "energy_above_hull_meV_per_atom": 41, "magnetic_order": "ferromagnetic", "kind_of_order_is_decided_in_this_method": false}, "notes_on_the_results": {"notes": ["At Ca, Y and Mg, a coarser mesh of k-points may change the gradient by up to a quarter, or by 0.04 × 10²¹ V/m² where it is small.", "The remaining notes are on the crystal's structure and ground state.", "The magnetic order is undecided, since the lowest states are too close to rank with confidence. DFT often gives a metal weak moments that the real one lacks, so this one's may not be real."]}, "run_times": {"this_property": ["r²SCAN single point with electric field gradients (4 atoms, 9,000 k-points, spin-polarised): 4.5 min on 4 vCPUs (Intel Xeon).", "r²SCAN single point with electric field gradients on a coarser k-mesh as a check (4 atoms, 3,584 k-points, spin-polarised): 2.1 min on 4 vCPUs (Intel Xeon).", "Together these used 26 vCPU-minutes."]}}